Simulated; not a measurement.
{"formula": "BaYb2CoO5", "space_group": "Pnma", "property": "effective masses", "method": {"name": "r²SCAN+U without spin–orbit coupling or phonons, as the bare bands' conductivity masses, averaged over each edge's carriers at 300 K", "program": "The DFT code and BoltzTraP2 26.3.1", "known_error": "We have no test on magnets or on bands as narrow as its electrons', whose masses depend strongly on the functional and the U, and whose real carriers often hop as small polarons."}, "notes": ["A carrier's mass is the harmonic mean over directions.", "The distance to the next band is the least at one k-point, among the states within 0.1 eV of the edge.", "A density-of-states mass is that of one band with both spins which would hold as many carriers.", "Spin–orbit coupling on its heavy atoms can change the masses markedly.", "The moments are held in their order, which a real crystal may have lost at 300 K. Another order, even of nearly the same energy, can halve or double a heavy mass.", "Values are capped at 50 mₑ. A heavier mass is only rough, and the interpolation's noise can make it far too light.", "These masses can depend strongly on the U, and with the same U two codes differed by a quarter in one of our tests. Real carriers in such a crystal may hop as small polarons, which are left out.", "Coordinates of k are in the reciprocal axes of the conventional cell.", "The remaining notes are on the crystal's structure and ground state.", "r²SCAN binds trivalent Yb too weakly, by about 0.6 eV for each Yb atom beyond its usual error, and divalent YbCl₂ by 0.4, in our tests against measurement. It also puts Yb's filled 4f levels too high, which narrows the gap of a compound of divalent Yb or closes it.", "Beside the open 4f shell of trivalent Ce, Eu or Yb, the gap in r²SCAN+U usually opens at the 4f levels, and was 4 to 8 times too narrow in our tests on five oxides.", "r²SCAN+U can choose the wrong magnetic order, or give one to a crystal that really has none."], "caution": "Some of these results are doubtful; see the notes after them.", "structure": {"cell": {"a": 12.169, "b": 5.638, "c": 7.015}, "sites": [["Ba", "4c", 0.0996, 0.25, 0.0711], ["Yb", "4c", 0.2104, 0.25, 0.6186], ["Yb", "4c", 0.4266, 0.25, 0.8963], ["Co", "4c", 0.3456, 0.25, 0.2982], ["O", "4c", 0.3971, 0.25, 0.5758], ["O", "8d", 0.0662, 0.5015, 0.666], ["O", "8d", 0.2257, 0.5009, 0.3627]], "relaxed_in": "r²SCAN+U (U = 2.3 eV on Co)", "starting_structure": "a measured one from the Crystallography Open Database"}, "values": {"electron_mass_mₑ": 15, "electron_masses_by_direction_mₑ": {"along c": 7.7, "along b": 17, "along a": "over 50"}, "electron_density_of_states_mass_mₑ": 12, "effective_density_of_conduction_states_at_300_K_per_cm3": 1e+21, "conduction_bottom_at": "near k = (0, 0.21, 0)", "distance_to_the_next_conduction_band_of_its_spin_eV": 0.0, "distance_to_the_conduction_bottom_of_the_other_spin_eV": 0.29, "hole_mass_mₑ": 1.8, "hole_masses_by_direction_mₑ": {"along a": 0.94, "along b": 1.8, "along c": "over 50"}, "hole_density_of_states_mass_mₑ": 3.4, "effective_density_of_valence_states_at_300_K_per_cm3": 1.6e+20, "valence_top_at": "zone-boundary point k = (0, 0.5, 0)", "distance_to_the_next_valence_band_of_its_spin_eV": 0.0, "distance_to_the_valence_top_of_the_other_spin_eV": 0.25}, "ground_state": {"method": "r²SCAN+U", "program": "dft", "energy_above_hull_meV_per_atom": 0, "magnetic_order": "ferrimagnetic", "kind_of_order_is_decided_in_this_method": false}, "notes_on_the_results": {"notes": ["Electrons, whose edge lies at a point near k = (0, 0.21, 0): 7.72 mₑ along c, 16.9 along b and 130 along a, with a harmonic mean of 15.3. Their density-of-states mass, that of one band with both spins which would hold as many carriers as all their valleys do, is 11.9 mₑ. At the edge's own wavevector, the next band of its spin lies 0.02 eV higher. Among the states within 0.1 eV of the edge, that vertical distance falls to zero. The other spin's edge lies about 0.29 eV higher.", "Holes, whose edge lies at the zone-boundary point k = (0, 0.5, 0): 0.94 mₑ along a, 1.83 along b and 78 along c, with a harmonic mean of 1.85. Their density-of-states mass, that of one band with both spins which would hold as many carriers as all their valleys do, is 3.39 mₑ. Two bands of one spin meet at the edge, to within 5 meV. The other spin's edge lies about 0.25 eV lower.", "HSE06 puts the conduction bottom at zone-boundary point k = (0, 0.5, 0), so the electrons' masses may differ from these.", "HSE06 puts the valence top at Γ, so the holes' masses may differ from these.", "The gap of these bands, 0.15 eV, is well under HSE06's, 3.34, but HSE06 can overstate the gaps of such compounds, so either may be the nearer.", "The real crystal may be a metal, without these band edges.", "The remaining notes are on the crystal's structure and ground state.", "Learned potentials relaxed some other structures of this formula and put them higher, and DFT didn't calculate them, so one may still be lower.", "The magnetic order is undecided, since the lowest states are too close to rank with confidence.", "The ground state's band edges weren't searched for again with spin–orbit coupling, so its gap with that may be too wide."]}, "run_times": {"this_property": ["r²SCAN+U single point with band energies, 11 runs (36 atoms, 180 k-points, spin-polarised): from 9.1 min (bands at 30 k-points) to 14 min (bands at 2 k-points) on 16 vCPUs, summing to 2.0 h.", "BoltzTraP2, band interpolation and Boltzmann transport (36 atoms, 22 bands, 581 irreducible k-points): 15 s on 4 vCPUs (AMD EPYC).", "Together these used 32 vCPU-hours."]}}